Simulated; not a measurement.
{"formula": "Y6SbTe5", "space_group": "C2/m", "property": "relaxed structure and formation energy", "method": {"name": "r²SCAN+rVV10", "program": "dft"}, "notes": ["A learned potential took the relaxation's first steps, and DFT finished it. No distortion of lower symmetry was looked for, except any that an order of spins or orbitals brings, so the crystal may be unstable against one.", "The values with spin–orbit coupling rest on a further run, with no atom moved. All the others leave it out.", "The hull is built from a list of measured and predicted phases of these elements, in the same method. Most of those were relaxed by a learned potential and then loosely by DFT, which in a few left the potential's cell as it was.", "In our tests the cohesive energies of 22 transition metals missed by 0.4 eV per atom on average, and a compound carries its elements' errors in proportion.", "The states at the Fermi level are averaged over about 0.1 eV.", "A label such as Y1 counts that element's sites, in the structure's order.", "The formation energy is relative to hcp Y (ferromagnetic in r²SCAN+rVV10, unlike the real metal; the moments lower that metal by about 40 meV per Y atom), rhombohedral Sb and trigonal Te.", "Our list of phases has no other structure of this formula, so none was compared."], "values": {"formation_energy_eV_per_atom": -1.544, "energy_above_hull_meV_per_atom": 17, "cohesive_energy_eV_per_atom": 4.99, "band_gap_eV": 0.0, "states_at_fermi_level_per_eV_per_atom": 0.5, "unenhanced_sommerfeld_coefficient_mJ_per_K2_per_mol_of_atoms": 1.18, "density_g_per_cm3": 6.16, "volume_Å3_per_atom": 29.05, "magnetic_order": "none", "formation_energy_with_spin_orbit_eV_per_atom": -1.536, "band_gap_with_spin_orbit_eV": 0.0, "states_at_fermi_level_with_spin_orbit_per_eV_per_atom": 0.5, "dimensions_of_bonding": 3, "is_polar": false, "nearest_neighbours_Å": {"Y–Sb": 3.0, "Y–Te": 3.07}, "neighbours": {"Y1": "1 Sb at 3.01 Å and 5 Te (2 at 3.08, 2 at 3.09 and 1 at 3.14 Å)", "Y2": "1 Sb at 3.00 Å and 5 Te (2 at 3.07, 2 at 3.08 and 1 at 3.12 Å)", "Sb": "6 Y (4 at 3.00 and 2 at 3.01 Å) [octahedron]", "Te1": "6 Y (4 at 3.07 and 2 at 3.14 Å)", "Te2": "6 Y (2 at 3.07 and 4 at 3.08 Å)", "Te3": "6 Y (2 at 3.08, 2 at 3.09 and 2 at 3.12 Å)"}, "lowest_mixture_of_other_formulas": [{"formula": "YTe", "space_group": "P6_3/mmc", "share_of_atoms": 0.667, "formation_energy_eV_per_atom": -1.578, "structure_is_by_analogy": true}, {"formula": "Y2SbTe", "space_group": "R-3m", "share_of_atoms": 0.333, "formation_energy_eV_per_atom": -1.527, "structure_is_by_analogy": true}], "energy_above_that_mixture_meV_per_atom": 17}, "structure": {"cell": {"a": 7.541, "b": 13.074, "c": 7.508, "beta": 109.6}, "sites": [["Y", "4i", 0.2436, 0, 0.754], ["Y", "8j", 0.2445, 0.1627, 0.2438], ["Sb", "2a", 0, 0, 0], ["Te", "2d", 0, 0.5, 0.5], ["Te", "4g", 0, 0.3337, 0], ["Te", "4h", 0, 0.1696, 0.5]], "relaxed_in": "r²SCAN+rVV10", "before_relaxation": {"source": "a calculated one from the Alexandria database", "space_group": "C2/m", "cell": {"a": 7.56, "b": 13.1, "c": 7.589, "beta": 109.37}, "sites": [["Y", "4i", 0.2427, 0, 0.7528], ["Y", "8j", 0.2439, 0.1628, 0.244], ["Sb", "2a", 0, 0, 0], ["Te", "2d", 0, 0.5, 0.5], ["Te", "4g", 0, 0.334, 0], ["Te", "4h", 0, 0.1699, 0.5]]}}, "notes_on_the_results": {"notes": ["Through its 5 Te, each Y shares edges with 8 Y, and corners with 9 Y (Y–Te–Y 87 to 180°). That count leaves out Sb.", "The YTe in the mixture lies 35 meV per atom below a measured form, which is in space group Fm-3m (COD 9008769).", "The relaxed crystal is itself among the listed phases, one from Alexandria.", "No lower state came from starting with parallel or opposed spins."], "on_the_method": {"known_error": "On compounds with a large volume per atom in our tests, it missed measured formation enthalpies by 0.06 eV per atom and volumes by 1.7% on average. Its competing phases and elements may have used any of our builds. Put on one zero, their energies agreed within 0.13 meV per atom in nine of ten, but about one magnetic run in fifty ended in another state."}}, "run_times": {"relaxation_and_ground_state": ["The learned potential PET-MAD, first guess at the structure, which DFT may not use (12 atoms): 15 s on 4 vCPUs (AMD EPYC).", "r²SCAN+rVV10 single point (12 atoms, 3×3×3 k-mesh, spin-polarised): 20 s on 4 vCPUs (AMD EPYC).", "r²SCAN+rVV10 single point, 11 runs: from 6 s (12 atoms, 96 k-points, light settings) to 21 s (24 atoms, 48 k-points, spin-polarised, light settings) on 16 vCPUs (AMD EPYC), summing to 2.5 min.", "r²SCAN+rVV10 relaxation (12 atoms, 5×5×5 k-mesh, 5 steps): 19 s on 16 vCPUs (AMD EPYC).", "r²SCAN+rVV10 single point with band energies (12 atoms, 135 k-points, bands at 211 k-points): 24 s on 16 vCPUs (AMD EPYC).", "r²SCAN+rVV10 single point with density of states (12 atoms, 4×4×4 k-mesh, 8×8×8 k-mesh for the density of states): 15 s on 16 vCPUs (AMD EPYC).", "r²SCAN+rVV10+SOC single point with density of states (12 atoms, 4×4×4 k-mesh, 8×8×8 k-mesh for the density of states): 58 s on 16 vCPUs (AMD EPYC).", "Together these used 73 vCPU-minutes."]}}